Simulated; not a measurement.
{"formula": "RbTlHg2F8", "space_group": "P2/m", "property": "band gap", "method": {"name": "HSE06, without phonons or spin–orbit coupling, but for the values that name the coupling", "program": "dft", "known_error": "In our tests on 150 semiconductors to which it gave 1 to 4 eV, HSE06 missed the measured gap by 0.3 eV on average, and was up to about 1 eV too narrow in ionic ones."}, "notes": ["The change that spin–orbit coupling makes to the gap is from HSE06 made self-consistent with it.", "In our tests on 16 gaps under 4 eV, HSE06 with the coupling was 0.2 eV narrower than measured on average, and it can be 1 eV narrower in an ionic crystal.", "Coordinates of k are in the reciprocal axes of the conventional cell."], "structure": {"cell": {"a": 5.658, "b": 4.337, "c": 8.119, "beta": 95.36}, "sites": [["Rb", "1a", 0, 0, 0], ["Tl", "1c", 0, 0, 0.5], ["Hg", "2n", 0.4837, 0.5, 0.7353], ["F", "2m", 0.2506, 0, 0.7239], ["F", "2m", 0.2517, 0, 0.3247], ["F", "2n", 0.2314, 0.5, 0.5271], ["F", "2n", 0.2826, 0.5, 0.0591]], "relaxed_in": "r²SCAN", "starting_structure": "a calculated one from the Alexandria database"}, "values": {"band_gap_eV": 3.56, "gap_type": "indirect", "valence_top_at": "zone-boundary point k = (0, 0.5, 0.5)", "conduction_bottom_at": "Γ", "least_direct_gap_eV": 4.12, "least_direct_gap_at": "Γ", "band_gap_with_spin_orbit_eV": 3.49, "least_direct_gap_with_spin_orbit_eV": 4.02}, "ground_state": {"method": "r²SCAN", "program": "dft", "energy_above_hull_meV_per_atom": 45, "band_gap_eV": 2.35, "band_gap_with_spin_orbit_eV": 2.27, "magnetic_order": "none"}, "notes_on_the_results": {"notes": ["The remaining notes are on the crystal's structure and ground state.", "The crystal's relaxation began in space group P-1 with 12 atoms in the primitive cell, and ended within 0.03 Å of the higher symmetry of space group P2/m."]}, "run_times": {"this_property": ["HSE06 single point with band energies (12 atoms, 64 k-points, bands at 1 k-point): 10 s on 16 vCPUs (AMD EPYC).", "HSE06 single point (12 atoms, 18 k-points): 7 s on 16 vCPUs (Intel Xeon).", "HSE06+SOC single point (12 atoms, 18 k-points): 1.8 min on 16 vCPUs (Intel Xeon).", "Together these used 33 vCPU-minutes."]}}